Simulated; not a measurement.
{"formula": "Ca3LaAu4", "space_group": "Im-3m", "property": "Mössbauer parameters", "of": {"nucleus": "197Au"}, "method": {"name": "r²SCAN", "program": "dft", "known_error": "Those of linear gold(I) were 11 to 38% too small, and those of square-planar gold(III) up to 1.9 mm/s off, most of all where the measured one is near zero."}, "notes": ["Spin–orbit coupling is left out, which can move the gradients at and beside Au. In our tests it moved some heavy elements' by next to nothing, and Bi's in Bi₂Se₃ by over half.", "The line was fitted to shifts from −1.47 to +2.45 mm/s, so one outside that range may be further off."], "structure": {"cell": {"a": 7.299}, "sites": [["Ca", "6b", 0, 0.5, 0.5], ["La", "2a", 0, 0, 0], ["Au", "8c", 0.25, 0.25, 0.25]], "relaxed_in": "r²SCAN", "starting_structure": "a calculated one from the Alexandria database"}, "values": {"sites": {"Au": {"isomer_shift_mm_per_s": null, "quadrupole_splitting_mm_per_s": 0.84, "Vzz_1e21_V_per_m2": 7.91, "asymmetry": 0, "Vzz_axis": "along ⟨111⟩ (towards a neighbouring La)"}}}, "ground_state": {"method": "r²SCAN", "program": "dft", "energy_above_hull_meV_per_atom": 37, "magnetic_order": "none"}, "notes_on_the_results": {"notes": ["The parameters are for atoms at rest. Velocities are for the γ ray of 77.3 keV. The splitting has the sign of eQVzz, for the ground level's tabulated quadrupole moment Q of +547 mb (Stone, IAEA, INDC(NDS)-0833, 2021).", "At Au the isomer shift comes out as +6.69 mm/s.", "By Löwdin's projections in the DFT code, Au's d orbitals hold 9.67 electrons, and dxy + dx²−y² − (dxz + dyz)/2 − dz² is +0.04, with z along the axis of Vzz. These counts move charge from anions to cations, so they compare only between sites with like neighbours, and to about 0.03 electron. A positive imbalance makes Vzz more positive, but uneven p orbitals, which aren't counted, often outweigh it.", "The isomer shift is against a source in Pt, from the density at the nucleus by a straight line that is fitted to the measured shifts of 12 sites. It misses those by nearly a fifth of their range, so the shift isn't given as a value."]}, "run_times": {"this_property": ["r²SCAN single point with electric field gradients (8 atoms, 13×13×13 k-mesh): 20 s on 4 vCPUs (Intel Xeon).", "r²SCAN single point with electric field gradients on a coarser k-mesh as a check (8 atoms, 10×10×10 k-mesh): 9 s on 4 vCPUs (Intel Xeon).", "r²SCAN single point (8 atoms, 8×8×8 k-mesh): 12 s on 4 vCPUs (AMD EPYC).", "Together these used 2.7 vCPU-minutes."]}}